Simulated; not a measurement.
{"formula": "P", "space_group": "Cmce", "property": "point defect", "of": {"defect": "S on P's site"}, "method": {"name": "HSE06 supercell at one k-point, with the atoms relaxed from where r²SCAN+rVV10 left them after a search in PBEsol, and corrected for its size, with r²SCAN+rVV10's changes of energy in a larger supercell of 96 atoms", "program": "VASP 6.6.1, with our DFT code for the band gap and the permittivities, our DFT code for the step to the valence-band top and the gap's change on relaxing, and pydefect 0.10.1 for the correction", "known_error": "Twenty donors' levels were 0.13 eV from measured ones on average, but the eight deeper than 0.1 eV were 0.3 off and the worst 1.2; those tests had no larger supercell, no relaxation in the hybrid and no host whose gap r²SCAN closes. Any check of this hybrid's levels against measurement, here or in the notes, used r²SCAN's step from the supercell's highest filled level to the valence-band top. None was repeated with the hybrid's own step, which is used here. That step is calculated in our DFT code, and is taken to be the same in VASP."}, "notes": ["Charges from +1 to −1 were calculated, in a supercell of 48 atoms whose images lie 9.9 Å apart. There, at one mean-value k-point, away from Γ, VASP relaxed eight defect structures with PBEsol, and then, with r²SCAN+rVV10, the best at each charge that the defect held. A relaxation stops, often at its first step in the second functional, once it is predicted to gain under 4 meV more in the first or 8 meV in the second, and that gain is counted. One that runs out of steps may have up to 50 meV left. The size correction (after Kumagai and Oba) uses a static permittivity of 7.0 to 13.4 by axis, from our DFT code's perturbation theory with r²SCAN. That functional gives this crystal next to no gap, so the permittivity is a rough one, from a coarse k-mesh that avoids the points of high symmetry, and with the response to a field in HSE06.", "Only the nearest neighbours are listed, so longer bonds may be left out."], "caution": "Some of these results are doubtful; see the notes after them.", "structure": {"cell": {"a": 3.302, "b": 10.695, "c": 4.467}, "sites": [["P", "8f", 0, 0.0991, 0.0851]], "relaxed_in": "r²SCAN+rVV10", "starting_structure": "a measured one from the Crystallography Open Database"}, "values": {"host_band_gap_eV": 0.53, "stable_charges": [1, 0, -1], "transition_levels": [{"charges": "+1/0", "above_valence_band_eV": 0.04, "below_conduction_band_eV": 0.49}, {"charges": "0/-1", "above_valence_band_eV": 0.39, "below_conduction_band_eV": 0.14}]}, "ground_state": {"method": "r²SCAN+rVV10", "program": "our DFT code", "energy_above_hull_meV_per_atom": 0, "magnetic_order": "none"}, "notes_on_the_results": {"notes": ["VASP then relaxed the perfect cell and three of the defect's structures in HSE06, on the same lattice but without dispersion forces. The perfect cell's atoms moved by up to 0.01 Å, which gained 0.04 eV, and the defect's structures were given the same moves beforehand. The valence-band top is the perfect cell's highest level, moved by HSE06's own step from its k-point to the true top. The gap of 0.53 eV is HSE06's by our DFT code on r²SCAN's structure, plus the 0.13 eV by which relaxing widened it in the crystal's own cell. The step from the perfect cell's highest filled level to the valence-band top is 0.75 eV, by two HSE06 runs in our DFT code: the relaxed perfect supercell at its one k-point, and the crystal's own cell on a k-mesh, with its atoms given that part of the supercell's moves which keeps the crystal's symmetry. Having only one k-point shifts that level, usually downwards through the exact exchange, and counting the step from it cancels that error.", "With r²SCAN+rVV10, VASP also relaxed the states that are stable or nearly so in a larger supercell, of 96 atoms whose images lie 13.3 Å apart, and corrected them likewise. That changed their energies by +0.07 eV at +1, +0.01 eV at 0 and +0.08 eV at −1. HSE06 wasn't run in that cell, and its energies at those charges are given the same changes.", "As the Fermi level rises through the gap, the defect's charge goes from +1 to 0, then −1. (+1/0) lies 0.04 eV above the valence-band top and 0.49 eV below the conduction-band bottom. (0/−1) lies 0.39 eV above the valence-band top and 0.14 eV below the conduction-band bottom.", "Counting from the valence-band top, the study from r²SCAN+rVV10's energies, in HSE06's gap of 0.40 eV on r²SCAN's structure, has (+1/0) at 0.00 eV; (0/−1) at 0.40 eV.", "At a charge of +1, it has 3 P at 2.18 to 2.29 Å, where P had 3 P at 2.22 Å. At a charge of 0, with one unpaired electron and 57% of the atoms' spin on one P, it has 2 P at 2.13 Å, where P had 3 P at 2.22 Å. At a charge of −1, it has 2 P at 2.12 Å, where P had 3 P at 2.22 Å, and lies 0.5 Å off the site.", "The defect's own relaxation in HSE06 gained 0.02 eV at +1, 0.01 eV at 0 and 0.02 eV at −1.", "The level (+1/0) lies so near the valence-band top that the charge +1 may not be stable.", "The remaining notes are on the crystal's structure and ground state.", "The ground state's bands, in r²SCAN+rVV10, touch or overlap only slightly, and that functional can close a real gap."]}, "run_times": {"this_property": ["Our DFT code, r²SCAN single point, 2 runs (4 atoms): 2 s (144 k-points) and 6 s (2,646 k-points) on 4 vCPUs (AMD EPYC).", "Our DFT code, r²SCAN single point with band energies, 3 runs (4 atoms): from 3 s (576 k-points, bands at 4 k-points) to 6 s (576 k-points, bands at 429 k-points) on 4 vCPUs (AMD EPYC), summing to 12 s.", "Our DFT code, r²SCAN single point with band energies (4 atoms, 576 k-points, bands at 1,475 k-points): 5 s on 16 vCPUs (AMD EPYC).", "Our DFT code, HSE06 single point with band energies, 2 runs (4 atoms, 300 k-points): 18 s (bands at 2 k-points) and 21 s (bands at 4 k-points) on 16 vCPUs (AMD EPYC).", "Our DFT code, r²SCAN DFPT permittivity and Born charges with their ground state, stopped by an error (4 atoms, 135 k-points): 3 s on 16 vCPUs (AMD EPYC).", "Our DFT code, HSE06 DFPT permittivity and Born charges with their ground state (4 atoms, 135 k-points): 2.9 min on 16 vCPUs (AMD EPYC).", "Our DFT code, r²SCAN DFPT Γ-point phonons with their ground state (4 atoms, 135 k-points): 45 s on 4 vCPUs (AMD EPYC).", "pydefect, finite-size charge corrections, 11 runs: 2 to 3 s each on 4 vCPUs (AMD EPYC), summing to 25 s.", "Our DFT code, HSE06 single point of the perfect supercell for the step to the valence-band top (48 atoms, 1 k-point): 11 s on 16 vCPUs (Intel Xeon).", "Our DFT code, HSE06 single point with band edges, on the relaxed atoms, for the step to the valence-band top (4 atoms, 240 k-points): 60 s on 16 vCPUs (Intel Xeon).", "Our DFT code, HSE06 single point with band edges for the step to the valence-band top (4 atoms, 240 k-points): 45 s on 16 vCPUs (Intel Xeon).", "Its runs, timed or not, include those on the perfect crystal, and the semilocal search for the defect's structures."]}}